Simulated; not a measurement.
{"formula": "SrCo2(AsO4)2", "space_group": "P-1", "property": "relaxed structure and formation energy", "method": {"name": "r²SCAN+U (U = 2.3 eV on Co)", "program": "dft", "known_error": "On oxides and halides with a U in our tests, it missed measured formation enthalpies by 0.03 eV per atom and volumes by 1% on average. Its competing phases and elements may have used any of our builds. Put on one zero, their energies agreed within 0.13 meV per atom in nine of ten, but about one magnetic run in fifty ended in another state."}, "notes": ["A learned potential took the relaxation's first steps, and DFT finished it. No distortion of lower symmetry was looked for, except any that an order of spins or orbitals brings, so the crystal may be unstable against one.", "The hull is built from a list of measured and predicted phases of these elements, in the same method. Most of those were relaxed by a learned potential and then loosely by DFT, which in a few left the potential's cell as it was.", "The energies of the metals with a U, and of O₂, F₂ and Cl₂, each have a shift that is fitted to measured formation enthalpies.", "A label such as Co1 counts that element's sites, in the structure's order.", "The formation energy is relative to fcc Sr (ferromagnetic in r²SCAN, unlike the real metal; the moments lower that metal by about 8 meV per Sr atom), Co's fitted energy, black As (not its usual form) and O₂'s fitted energy.", "Our list of phases has no other structure of this formula, so none was compared.", "Its gap is called direct or indirect in the zone of the magnetic cell, which is twice as large as the crystal's primitive cell and folds its bands.", "In our tests on oxides, the gap in r²SCAN with a U missed measured ones by 0.5 eV on average, and was about as often too wide as too narrow.", "r²SCAN+U can choose the wrong magnetic order, or give one to a crystal that really has none."], "caution": "Some of these results are doubtful; see the notes after them.", "values": {"formation_energy_eV_per_atom": -1.839, "energy_above_hull_meV_per_atom": 0, "band_gap_eV": 3.17, "gap_is_direct": false, "least_direct_gap_eV": 3.21, "density_g_per_cm3": 4.81, "volume_Å3_per_atom": 12.85, "magnetic_order": "antiferromagnetic", "kind_of_order_is_decided_in_this_method": true, "net_moment_μB_per_formula_unit": 0.0, "dimensions_of_bonding": 3, "is_polar": false, "nearest_neighbours_Å": {"As–O": 1.66, "Co–O": 2.01, "Sr–O": 2.53}, "neighbours": {"Sr": "8 O at 2.53 to 2.98 Å [1 more O at 3.45 Å]", "Co1": "6 O at 2.01 to 2.28 Å [CoO₆ octahedron, uneven bonds, angles 74 to 106°]", "Co2": "6 O (4 at 2.01 to 2.04 and 2 at 2.48 to 2.73 Å) [CoO₆ octahedron, uneven bonds, angles 69 to 108°]", "As1 and As2": "4 O at 1.66 to 1.72 Å [AsO₄ tetrahedron, angles 99 to 117°]", "O1": "1 As at 1.71 Å and 2 Co at 2.01 and 2.02 Å", "O2": "1 As at 1.69 Å, 1 Co at 2.48 Å and 2 Sr at 2.53 and 2.64 Å", "O3 and O8": "1 As at 1.67 to 1.69 Å, 1 Co at 2.01 to 2.05 Å (As–O–Co 119 to 131°) and 1 Sr at 2.53 to 2.64 Å", "O4 and O5": "1 As at 1.70 to 1.72 Å, 2 Co at 2.04 to 2.16 Å and 1 Sr at 2.75 to 2.98 Å", "O6": "1 As at 1.66 Å and 2 Sr at 2.56 and 2.72 Å", "O7": "1 As at 1.71 Å and 3 Co (1 at 2.03, 1 at 2.28 and 1 at 2.73 Å)"}, "shortest_distances_of_other_pairs_Å": {"Co–As": 2.84, "Co–Co": 3.08, "Sr–Co": 3.49}, "lowest_mixture_of_other_formulas": [{"formula": "Co3(AsO4)2", "space_group": "P2_1/c", "share_of_atoms": 0.667, "formation_energy_eV_per_atom": -1.437, "structure_is_from": "the Materials Project"}, {"formula": "Sr3(AsO4)2", "space_group": "R-3m", "share_of_atoms": 0.333, "formation_energy_eV_per_atom": -2.61, "structure_is_from": "the Materials Project"}], "energy_above_that_mixture_meV_per_atom": -10}, "measured": ["Measured: volume 12.70 Å³/atom (diffraction)."], "structure": {"cell": {"a": 5.676, "b": 7.008, "c": 9.482, "alpha": 106.72, "beta": 106.86, "gamma": 98.77}, "sites": [["Sr", "2i", 0.1946, 0.2433, 0.4495], ["Co", "2i", 0.0835, 0.8011, 0.9427], ["Co", "2i", 0.3322, 0.2411, 0.8515], ["As", "2i", 0.1585, 0.6815, 0.2605], ["As", "2i", 0.4566, 0.7766, 0.7972], ["O", "2i", 0.0397, 0.319, 0.9148], ["O", "2i", 0.0526, 0.8416, 0.3841], ["O", "2i", 0.1009, 0.4418, 0.2642], ["O", "2i", 0.2487, 0.9309, 0.8078], ["O", "2i", 0.2383, 0.0757, 0.1341], ["O", "2i", 0.3802, 0.6282, 0.6108], ["O", "2i", 0.4134, 0.657, 0.9252], ["O", "2i", 0.4721, 0.7703, 0.2956]], "relaxed_in": "r²SCAN+U (U = 2.3 eV on Co)", "before_relaxation": {"source": "a calculated one from the Materials Project", "space_group": "P-1", "cell": {"a": 5.72, "b": 7.227, "c": 9.582, "alpha": 107.13, "beta": 106.53, "gamma": 98.87}, "sites": [["Sr", "2i", 0.1966, 0.2477, 0.4514], ["Co", "2i", 0.0705, 0.7965, 0.9392], ["Co", "2i", 0.3265, 0.2269, 0.8485], ["As", "2i", 0.1587, 0.6818, 0.2588], ["As", "2i", 0.4534, 0.7808, 0.7986], ["O", "2i", 0.0453, 0.319, 0.9171], ["O", "2i", 0.0522, 0.8415, 0.3844], ["O", "2i", 0.106, 0.444, 0.2633], ["O", "2i", 0.2334, 0.9264, 0.8008], ["O", "2i", 0.2389, 0.0723, 0.1341], ["O", "2i", 0.3783, 0.6275, 0.6117], ["O", "2i", 0.4097, 0.6747, 0.9339], ["O", "2i", 0.4767, 0.77, 0.2952]]}}, "notes_on_the_results": {"notes": ["Through its 8 O, Sr shares a face with 1 Co, edges with 2 Sr, 2 Co and 1 As, and corners with 1 Co and 6 As. Through its 6 O, Co1 shares a face with 1 Sr, edges with 1 Co and 1 As, and corners with 1 Sr, 4 Co (Co–O–Co 105 to 122°) and 4 As. Through its 6 O, Co2 shares edges with 2 Sr, 1 Co and 1 As, and corners with 4 Co (Co–O–Co 105 to 122°) and 4 As. Through its 4 O, As1 shares an edge with 1 Co, and corners with 4 Sr and 3 Co. Through its 4 O, As2 shares edges with 1 Sr and 1 Co, and corners with 2 Sr and 5 Co.", "Occupations of the d shells' natural orbitals, out of 1 for each spin, with U = 2.3 eV on Co: Co1, majority 1.00 × 3, 0.99 × 2 and minority 0.99 × 2, 0.13, 0.09, 0.04; Co2, majority 1.00 × 4, 0.99 and minority 1.00, 0.99, 0.11, 0.09, 0.05.", "The electrons with a U may settle in several states, and this is the lowest that a search found in this cell."]}, "run_times": {"relaxation_and_ground_state": ["The learned potential PET-OMat, first guess at the structure, which DFT may not use (26 atoms): 15 s on 4 vCPUs (AMD EPYC).", "r²SCAN+U single point, 49 runs: from 8 s (26 atoms, 36 k-points, light settings) to 63 s (52 atoms, 72 k-points, spin-polarised) on 16 vCPUs, summing to 19 min.", "r²SCAN+U search for the lowest filling of the orbitals (26 atoms, 12 k-points, spin-polarised, light settings): 3.5 min on 4 vCPUs (AMD EPYC).", "r²SCAN+U search for the lowest filling of the orbitals (52 atoms, 6 k-points, spin-polarised, light settings): 36 s on 16 vCPUs (AMD EPYC).", "r²SCAN+U relaxation (26 atoms, 36 k-points, spin-polarised, 7 steps): 35 s on 16 vCPUs (AMD EPYC).", "r²SCAN+U single point with band energies, 2 runs (52 atoms, 72 k-points, spin-polarised): 99 s (bands at 29 k-points) and 3.0 min (bands at 76 k-points) on 16 vCPUs (AMD EPYC).", "Together these used 6.9 vCPU-hours."]}}